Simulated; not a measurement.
{"formula": "Ca5Si2As6", "space_group": "Pbam", "property": "electric field gradients and quadrupole couplings", "method": {"name": "r²SCAN", "program": "dft", "known_error": "In our tests on 74 crystals, 83 quadrupole couplings of various elements lay typically 10% from the measured ones, and within 25% four times in five, though small ones can be far off."}, "notes": ["The gradients are for atoms at rest. Vzz is the tensor's principal value of largest size. A coupling is the size of eQVzz/h, for the isotope's tabulated quadrupole moment Q (Stone, IAEA, INDC(NDS)-0833, 2021). A site's number counts its element's sites in the structure's order."], "caution": "Some of these results are doubtful; see the notes after them.", "structure": {"cell": {"a": 11.229, "b": 13.882, "c": 3.967}, "sites": [["Ca", "2a", 0, 0, 0], ["Ca", "4g", 0.0721, 0.2455, 0], ["Ca", "4g", 0.1589, 0.5068, 0], ["Si", "4h", 0.1778, 0.7148, 0.5], ["As", "4g", 0.1825, 0.8233, 0], ["As", "4h", 0.0102, 0.6167, 0.5], ["As", "4h", 0.162, 0.0985, 0.5]], "relaxed_in": "r²SCAN", "starting_structure": "a calculated one from the Alexandria database"}, "values": {"sites": {"Ca1": {"Vzz_1e21_V_per_m2": -2.09, "asymmetry": 0.17, "isotope": "43Ca", "quadrupole_coupling_size_MHz": 2.06, "highest_NQR_line_MHz": 0.441}, "Ca2": {"Vzz_1e21_V_per_m2": 0.96, "asymmetry": 0.42, "isotope": "43Ca", "quadrupole_coupling_size_MHz": 0.944, "highest_NQR_line_MHz": 0.199}, "Ca3": {"Vzz_1e21_V_per_m2": 1.12, "asymmetry": 0.94, "isotope": "43Ca", "quadrupole_coupling_size_MHz": 1.11, "highest_NQR_line_MHz": 0.215}, "Si": {"Vzz_1e21_V_per_m2": -1.94, "asymmetry": 0.22}, "As1": {"Vzz_1e21_V_per_m2": -23.1, "asymmetry": 0.66, "Vzz_axis": "at 86° to its shortest bond (to Si)", "isotope": "75As", "quadrupole_coupling_size_MHz": 174, "highest_NQR_line_MHz": 92.9}, "As2": {"Vzz_1e21_V_per_m2": 20.9, "asymmetry": 0.02, "Vzz_axis": "towards a neighbouring Si", "isotope": "75As", "quadrupole_coupling_size_MHz": 157, "highest_NQR_line_MHz": 78.5}, "As3": {"Vzz_1e21_V_per_m2": 20.0, "asymmetry": 0.15, "Vzz_axis": "towards a neighbouring Si", "isotope": "75As", "quadrupole_coupling_size_MHz": 150, "highest_NQR_line_MHz": 75.5}}}, "ground_state": {"method": "r²SCAN", "program": "dft", "energy_above_hull_meV_per_atom": 46, "magnetic_order": "none"}, "notes_on_the_results": {"notes": ["By Löwdin's projections, As1's p orbital along the axis of Vzz holds 1.55 electrons, and the two across it 1.16 each on average; As2's p orbital along the axis of Vzz holds 1.10 electrons, and the two across it 1.48 each on average; As3's p orbital along the axis of Vzz holds 1.14 electrons, and the two across it 1.50 each on average. These counts move charge from anions to cations, so they compare only between sites with like neighbours, and to about 0.03 electron. In our tests such counts followed large changes of a gradient, but not always those of about 10%.", "Where the asymmetry is near 1, Vzz's sign and axis say little.", "The remaining notes are on the crystal's structure and ground state.", "Another structure of this formula, one built by analogy with a form of Ca₅Sn₂As₆, in space group Pbam too but with its atoms arranged differently, lies 20 meV per atom below the crystal.", "In r²SCAN, a gap as narrow as this crystal's is often half the real one, or less."]}, "run_times": {"this_property": ["r²SCAN single point with electric field gradients (26 atoms, 72 k-points): 21 s on 16 vCPUs (Intel Xeon).", "r²SCAN single point (26 atoms, 72 k-points): 42 s on 16 vCPUs (Intel Xeon).", "Together these used 17 vCPU-minutes."]}}